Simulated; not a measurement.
{"formula": "Sr2Rh2Cu15", "space_group": "R-3m", "property": "relaxed structure and formation energy", "method": {"name": "r²SCAN", "program": "dft", "known_error": "On alloys and other crystals with few anions or none in our tests, it missed measured formation enthalpies by 0.05 eV per atom and volumes by 1.5% on average. Its competing phases and elements may have used any of our builds. Put on one zero, their energies agreed within 0.13 meV per atom in nine of ten, but about one magnetic run in fifty ended in another state."}, "notes": ["A learned potential took the relaxation's first steps, and DFT finished it. No distortion of lower symmetry was looked for, except any that an order of spins or orbitals brings, so the crystal may be unstable against one.", "The hull is built from a list of measured and predicted phases of these elements, in the same method. Most of those were relaxed by a learned potential and then loosely by DFT, which in a few left the potential's cell as it was.", "In our tests the cohesive energies of 22 transition metals missed by 0.4 eV per atom on average, and a compound carries its elements' errors in proportion.", "The states at the Fermi level are averaged over about 0.1 eV.", "A label such as Cu1 counts that element's sites, in the structure's order.", "The formation energy is relative to fcc Sr (ferromagnetic in r²SCAN, unlike the real metal; the moments lower that metal by about 8 meV per Sr atom), fcc Rh and fcc Cu.", "Our list of phases has no other structure of this formula, so none was compared."], "values": {"formation_energy_eV_per_atom": -0.037, "energy_above_hull_meV_per_atom": 54, "cohesive_energy_eV_per_atom": 3.87, "band_gap_eV": 0.0, "states_at_fermi_level_per_eV_per_atom": 0.48, "unenhanced_sommerfeld_coefficient_mJ_per_K2_per_mol_of_atoms": 1.12, "density_g_per_cm3": 8.21, "volume_Å3_per_atom": 14.2, "magnetic_order": "none", "dimensions_of_bonding": 3, "is_polar": false, "nearest_neighbours_Å": {"Cu–Cu": 2.45, "Rh–Rh": 2.52, "Sr–Rh": 3.03}, "neighbours": {"Sr": "1 Rh at 3.03 Å and 18 Cu at 3.10 to 3.33 Å", "Rh": "1 Rh at 2.52 Å, 12 Cu (3 at 2.63, 3 at 2.64 and 6 at 2.78 Å) and 1 Sr at 3.03 Å", "Cu1": "8 Cu (4 at 2.45 and 4 at 2.48 Å), 2 Rh at 2.63 Å and 2 Sr at 3.33 Å [icosahedron]", "Cu2": "8 Cu at 2.45 to 2.67 Å, 2 Rh at 2.78 Å and 2 Sr at 3.10 Å [distorted icosahedron]", "Cu3": "8 Cu at 2.48 to 2.67 Å, 1 Rh at 2.64 Å and 3 Sr (1 at 3.12, 1 at 3.20 and 1 at 3.30 Å) [distorted icosahedron]"}, "shortest_distances_of_other_pairs_Å": {"Sr–Sr": 3.95}, "lowest_mixture_of_other_formulas": [{"formula": "SrRhCu4", "space_group": "Cmmm", "share_of_atoms": 0.632, "formation_energy_eV_per_atom": -0.145, "structure_is_from": "our own calculations"}, {"formula": "Cu", "share_of_atoms": 0.368}], "energy_above_that_mixture_meV_per_atom": 54}, "structure": {"cell": {"a": 8.637, "c": 12.527}, "sites": [["Sr", "6c", 0, 0, 0.3425], ["Rh", "6c", 0, 0, 0.1006], ["Cu", "9d", 0.5, 0, 0.5], ["Cu", "18f", 0.2871, 0, 0], ["Cu", "18h", 0.1639, 0.8361, 0.1785]], "relaxed_in": "r²SCAN", "before_relaxation": {"source": "a calculated one from the Alexandria database", "space_group": "R-3m", "cell": {"a": 8.746, "c": 12.666}, "sites": [["Sr", "6c", 0, 0, 0.3421], ["Rh", "6c", 0, 0, 0.1012], ["Cu", "9d", 0.5, 0, 0.5], ["Cu", "18f", 0.2875, 0, 0], ["Cu", "18h", 0.1643, 0.8357, 0.1793]]}}, "notes_on_the_results": {"notes": ["The relaxed crystal is itself among the listed phases, one from Alexandria.", "No lower state came from starting with parallel or opposed spins."]}, "run_times": {"relaxation_and_ground_state": ["The learned potential PET-MAD, first guess at the structure, which DFT may not use (19 atoms): 13 s on 4 vCPUs (Intel Xeon).", "r²SCAN single point, 11 runs: from 11 s (19 atoms, 112 k-points, light settings) to 2.1 min (38 atoms, 4×4×4 k-mesh, spin-polarised, light settings) on 4 vCPUs, summing to 9.8 min.", "r²SCAN relaxation, 2 runs (19 atoms, 4 steps): 22 s (175 k-points) and 98 s (400 k-points) on 4 vCPUs (Intel Xeon).", "r²SCAN single point with band energies (19 atoms, 175 k-points, bands at 98 k-points): 59 s on 4 vCPUs (Intel Xeon 6975P-C).", "Together these used 52 vCPU-minutes."]}}